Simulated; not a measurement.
{"formula": "W3Rh2Ir3", "space_group": "Immm", "property": "optical response and colour of a metal", "method": {"name": "r²SCAN", "program": "dft", "known_error": "In our tests on 21 metals, its reflectance near 633 nm missed the measured one by 4 percentage points in the median, but by 19 to 28 in copper, TiN and AuAl₂, and in an earlier test by 38 in VN."}, "notes": ["The spectrum is that of independent particles, without local fields or spin–orbit coupling. The free electrons' damping isn't calculated, but taken as 0.1 eV. The transitions between bands are smeared by 0.1 eV, and their lifetimes, which would smooth peaks and dips, are left out.", "A reflectance is a flat surface's at normal incidence, and the colour is that of its mirror reflection in daylight. They and ε are means over polarisations. The film is free-standing and has that mean ε, and the sunlight is AM1.5G. The sphere is far smaller than the wavelength, and a value for a range is a mean over photon energy.", "The lowest plasmon is taken as the first energy at which ε₁ rises through zero with an ε₂ under 2, or under 5 if that zero is sharp."], "values": {"unscreened_plasma_energy_of_free_electrons_eV": 5.3, "least_unscreened_plasma_energy_over_polarisations_eV": 4.1, "polarisation_of_plasmon_and_onset": "along b", "lowest_plasmon_eV": null, "interband_onset_eV": null, "reflectance_percent": {"450 nm": 65, "550 nm": 63, "633 nm": 64, "650 nm": 65}, "permittivity_at_633_nm": {"ε1": 0.8, "ε2": 41}, "interband_ε2": {"0.5 eV": 75, "0.75 eV": 69, "1 eV": 58, "1.25 eV": 47, "1.5 eV": 45, "2 eV": 40, "3 eV": 27, "5 eV": 12}, "colour_CIELAB": {"L*": 84, "a*": 0, "b*": -1, "C*": 1}, "sunlight_absorbed_by_an_opaque_piece_percent": 34, "daylight_through_a_10_nm_film_percent": 10, "width_of_hyperbolic_range_eV": 0.0, "absorption_of_a_small_sphere_in_water_um2_per_um3": {"400 to 700 nm": 7.5, "700 to 1350 nm": 2.9}, "mean_interband_ε2_from_800_to_2500_nm": 58}, "structure": {"cell": {"a": 3.871, "b": 3.891, "c": 15.498}, "sites": [["W", "2a", 0, 0, 0], ["W", "4j", 0.5, 0, 0.3719], ["Rh", "4i", 0, 0, 0.2519], ["Ir", "2c", 0.5, 0.5, 0], ["Ir", "4j", 0.5, 0, 0.1235]], "relaxed_in": "r²SCAN", "starting_structure": "a calculated one from the Alexandria database"}, "ground_state": {"method": "r²SCAN", "program": "dft", "energy_above_hull_meV_per_atom": 58, "magnetic_order": "none"}, "notes_on_the_results": {"notes": ["The free electrons' plasma energy is 5.30 eV (5.5 along a, 6.1 along b and 4.1 along c). The plasmon is given for light polarised along b, where the crystal conducts best. That polarisation's ε₁ first rises through zero at 1.41 eV, but with an ε₂ of 46 that is too damped to count as a plasmon. That polarisation has no plasmon up to 24 eV.", "For light polarised along b, the ε₂ of the transitions between bands is already over 1 at 0.3 eV, the lowest energy that is looked at, so no onset is given.", "At 633 nm, by axis, ε is 4.5 + 39i along a, −2.1 + 40i along b and −0.04 + 45i along c. Depending on the polarisation, it reflects 62% along a, 65% along b and 66% along c, a contrast of 4 points.", "The absorption of a small sphere of it in water has no strong, clear peak between 0.5 and 5 eV, but rises to 39 μm² per μm³ by 5 eV. The sphere's plasmon needs ε₁ near −3.5 and a small ε₂.", "From 0.44 eV to 1.41 eV, ε₁ is negative for one polarisation and positive for another, and that is the widest of several such stretches. But to count as hyperbolic it has to be larger in size than ε₂ in both, and no such range is 0.05 eV wide. Within that stretch it comes nearest at 1.21 eV, where ε is 4.5 + 38i along a, −8.3 + 50i along b and 9.7 + 60i along c."]}, "run_times": {"this_property": ["r²SCAN single point with independent-particle optics (8 atoms, 512 k-points, 143 bands, k·p interpolation between the k-points): 2.3 min on 4 vCPUs (AMD EPYC)."]}}